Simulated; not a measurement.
{"formula": "PbCrAsO6", "space_group": "P312", "property": "band gap", "method": {"name": "HSE06, without phonons or spin–orbit coupling, but for the values that name the coupling", "program": "dft", "known_error": "In our tests on 44 magnetic insulators of 3d metals, HSE06 missed the measured gap, mostly an edge of absorption, by 0.7 eV on average, and was usually too wide."}, "notes": ["Whether the gap is direct is judged in the zone of the magnetic cell, which is twice as large as the crystal's primitive cell and folds its bands.", "HSE06 can hold up moments and open a false gap in a compound that is really a metal, as many with one d electron or a mixed valence are.", "That is with the moments along c, and is only an estimate, since a magnet's band edges may be other states in the two methods.", "The remaining notes are on the crystal's structure and ground state.", "r²SCAN+U can choose the wrong magnetic order, or give one to a crystal that really has none."], "caution": "Some of these results are doubtful; see the notes after them.", "values": {"band_gap_eV": 0.98, "gap_type": "direct", "least_direct_gap_eV": 0.98, "band_gap_with_spin_orbit_eV": 0.95, "sizes_of_the_largest_moments_within_atomic_spheres_μB": {"Cr": 1.08}}, "structure": {"cell": {"a": 4.949, "c": 5.279}, "sites": [["Pb", "1a", 0, 0, 0], ["Cr", "1d", "1/3", "2/3", 0.5], ["As", "1f", "2/3", "1/3", 0.5], ["O", "6l", 0.397, 0.0044, 0.6986]], "relaxed_in": "r²SCAN+U (U = 1 eV on Cr)", "starting_structure": "a calculated one from the Alexandria database"}, "ground_state": {"method": "r²SCAN+U", "program": "dft", "energy_above_hull_meV_per_atom": 93, "band_gap_eV": 0.24, "band_gap_with_spin_orbit_eV": 0.21, "magnetic_order": "antiferromagnetic"}, "notes_on_the_results": {"notes": ["Those differ slightly, which adds to the error of any difference between the runs, and can by itself fail a check.", "The gap with spin–orbit coupling is HSE06's, less the 0.03 eV that the coupling takes from the gap in r²SCAN+U on this structure.", "The coupling changes the ground state's gap by at most a third, and on average narrows its direct gaps by under a third of the least one, so the bands are taken not to be inverted by it.", "The remaining notes are on the crystal's structure and ground state.", "Started from a learned potential's guess instead, DFT relaxes the crystal into another form, with space group P312 and 10.98 Å³ per atom, which is 25 meV per atom lower, and which the energy above the hull doesn't count."]}, "run_times": {"this_property": ["HSE06 single point with band energies, 3 runs (18 atoms, 48 k-points, spin-polarised): from 86 s (bands at 3 k-points) to 2.1 min (bands at 5 k-points) on 16 vCPUs (Intel Xeon), summing to 5.3 min.", "PBEsol+U single point, 2 runs (18 atoms, 12 k-points, spin-polarised): 12 to 15 s each on 4 vCPUs (Intel Xeon).", "PBEsol+U search for the lowest filling of the orbitals (18 atoms, 12 k-points, spin-polarised, light settings): 2.9 min on 4 vCPUs (Intel Xeon).", "PBEsol+U single point, 4 runs (18 atoms, 12 k-points, spin-polarised): 15 to 17 s each on 4 vCPUs (Intel Xeon), summing to 64 s.", "Together these used 1.7 vCPU-hours."]}}